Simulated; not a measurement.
{"formula": "BiSbTe3", "space_group": "P2/m", "property": "a dopant's or impurity's charge states, levels and formation energy", "of": {"defect": "Co on Bi's site"}, "series": ["Guests on Bi's site in BiSbTe3 (P2/m)", "Co on Bi's site in different crystals"], "results": {"r²SCAN+rVV10": {"method": {"name": "r²SCAN+rVV10 supercell at one k-point, searched from several starting structures in PBEsol, corrected for its size, and set against HSE06's band edges, with the energies of the states that are stable or nearly so from a larger supercell of 100 atoms at four k-points", "program": "VASP 6.6.1 for the supercells and the alignment of the band edges, and our DFT code for the host's permittivities, gap in HSE06 and competing phases, with our own scripts for the search, the relaxations and the size correction", "known_error": "As it's run here, against 45 measured levels of 3d metals on a site (19 in Si or Ge), this method was 0.21 eV off on average, or 17% of the gap (101% at worst), and mostly too high, where guessing mid-gap is 24% off. Any that it didn't find in the gap (8) count as at its edge. That missed our pass mark, since it often mistook the change from one guest to another. As it's run here, 30 levels of 3d metals were 0.19 eV from measured ones on average, or 22% of their mean depth, and mostly too high. Any that it didn't find in the gap (1) count as at its edge. For impurities of all sorts it missed our pass mark in Ge, since it lacked over a fifth of the levels and it often mistook the change from one guest to another: 29 levels were 24% of the gap off on average, and mostly too high. The tests of the method as it's run here weren't blind: the calculation, and our rules for which values count, were refined after results on those cases had been seen, though nothing was fitted to them. With earlier builds and no larger supercell, a blind test passed our mark on 28 levels of Ti to Cu, nearly all in tetrahedral semiconductors, whose depths were 0.18 eV from measured ones on average (21% of the mean depth), though both in gaps of over 3.5 eV were 0.8 eV too high. Formation energies were checked only for 8 interstitial 3d metals in Si, and were 0.43 eV (16%) from measured ones on average, and mostly too low.", "formation_energies": "They are VASP's, all lowered by 0.02 eV, which is our DFT code's difference from it on single points at a charge of −1, each with its own elements. That is because VASP's PAW files here are lighter."}, "values": {"host_band_gap_in_HSE06_eV": 0.6, "stable_charges": [0, -1, -2], "further_charges_may_be_stable": true, "transition_levels": [{"charges": "0/-1", "above_valence_band_eV": null, "below_conduction_band_eV": null}, {"charges": "-1/-2", "above_valence_band_eV": 0.41, "below_conduction_band_eV": 0.19}], "formation_energy_with_fermi_level_at_valence_band_top_eV": {"0": null, "-1": 1.27, "-2": 1.68}, "formation_energy_with_fermi_level_in_mid_gap_eV": 0.97, "growth_for_these_energies": {"favours_the_defect": "most", "chemical_potentials_from_elements_at_0_K_eV": {"Co": -0.37, "Bi": -0.49}, "in_equilibrium_with": ["solid Sb₂Te₃ from the Materials Project", "solid CoTe₂ from the Materials Project", "solid CoSbTe (structure by analogy)", "solid Bi₂Te₃ from the Materials Project"]}, "unpaired_electrons": {"-1": 3, "-2": 2}, "capture_of_a_carrier": {"check_of_the_relaxation_energy": {"method": "r²SCAN+rVV10 in VASP, on its own structures, corrected for each cell's size", "in_the_first_supercell_at_one_k_point_eV": 0.07, "in_100_atoms_with_four_k_points_eV": 0.08}, "charge_before": -2, "captures": "hole", "zero_phonon_line_eV": 0.41, "relaxation_energy_eV": 0.07, "mean_phonon_energy_meV": null, "huang_rhys_factor": null, "classical_barrier_to_nonradiative_capture_eV": null, "emission_peak_if_radiative_eV": 0.34, "emission_width_at_300_K_eV": 0.14}}, "bader_charges": {"method": "Bader's partition of r²SCAN+rVV10's density in our DFT code, on VASP's structures and spins, in units of e. They are usually much smaller than formal charges.", "by_the_cell's_charge": {"−1": {"guest": 0.63, "atom_that_it_replaces": 0.77, "nearest_neighbours": [{"element": "Te", "count": 6, "mean_charge": -0.52, "in_the_perfect_crystal": -0.5}]}, "−2": {"guest": 0.42, "atom_that_it_replaces": 0.77, "nearest_neighbours": [{"element": "Te", "count": 6, "mean_charge": -0.52, "in_the_perfect_crystal": -0.5}]}}}, "second_code": {"method": "Our DFT code repeated the stable states in r²SCAN+rVV10 as single points on VASP's structures and spins, with its own PAW files and its own energies of the elements. It then searched each for a lower electronic state, with the spin free and the atoms held. The structures, the band edges, any change in a larger supercell and any hydrogen-like estimate are taken from the first calculation, so those aren't checked.", "levels_above_valence_band": {"(−1/−2)": {"VASP_eV": 0.41, "dft_eV": 0.43, "difference_as_percent_of_the_gap": 2.8}}, "formation_energy_from_the_elements_in_mid_gap": {"VASP_eV": 1.1, "dft_eV": 1.08, "difference_as_percent": -2.0}, "search_by_charge": {"−1": "It found no state more than 0.05 eV lower.", "−2": "It found no state more than 0.05 eV lower."}}}, "HSE06": {"method": {"name": "HSE06 supercell at one k-point, with the atoms relaxed from where r²SCAN+rVV10 left them after a search in PBEsol, and corrected for its size, with r²SCAN+rVV10's changes of energy in a larger supercell of 100 atoms at four k-points", "program": "Our DFT code, after the semilocal runs in VASP 6.6.1, with our own scripts for the search, the relaxations and the size correction", "known_error": "As it's run here, against 45 measured levels of 3d metals on a site (19 in Si or Ge), this method was 0.18 eV off on average, or 16% of the gap (101% at worst), where guessing mid-gap is 24% off. Any that it didn't find in the gap (7) count as at its edge. That missed our pass mark, since it often mistook the change from one guest to another. As it's run here, 30 levels of 3d metals were 0.18 eV from measured ones on average, or 21% of their mean depth. Any that it didn't find in the gap (5) count as at its edge. For impurities of all sorts it missed our pass mark in Ge, since it lacked over a fifth of the levels and it often mistook the change from one guest to another: 30 levels were 24% of the gap off on average, and mostly too high. The tests of the method as it's run here weren't blind: the calculation, and our rules for which values count, were refined after results on those cases had been seen, though nothing was fitted to them."}, "values": {"host_band_gap_eV": 0.63, "stable_charges": [0, -1, -2], "further_charges_may_be_stable": true, "transition_levels": [{"charges": "0/-1", "above_valence_band_eV": null, "below_conduction_band_eV": null}, {"charges": "-1/-2", "above_valence_band_eV": 0.63, "below_conduction_band_eV": 0.01}]}}, "DD-RSH-CAM": {"method": {"name": "DD-RSH-CAM supercell at one k-point, with the atoms relaxed from where r²SCAN+rVV10 left them after a search in PBEsol, and corrected for its size, with r²SCAN+rVV10's changes of energy in a larger supercell of 100 atoms at four k-points", "program": "Our DFT code, after the semilocal runs in VASP 6.6.1, with our own scripts for the search, the relaxations and the size correction", "known_error": "As it's run here, against 42 measured levels of 3d metals on a site (19 in Si or Ge), this method was 0.23 eV off on average, or 19% of the gap (89% at worst), where guessing mid-gap is 24% off. Any that it didn't find in the gap (7) count as at its edge. That missed our pass mark, since it often mistook the change from one guest to another. It gave no value for 3 more. As it's run here, 27 levels of 3d metals were 0.44 eV from measured ones on average, or 51% of their mean depth. We count that as a miss. Any that it didn't find in the gap (7) count as at its edge. It gave no value for 3 more, which may be the harder ones. For impurities of all sorts it missed our pass mark in Ge, since it lacked over a fifth of the levels and it often mistook the change from one guest to another: 30 levels were 23% of the gap off on average, and mostly too high. The tests of the method as it's run here weren't blind: the calculation, and our rules for which values count, were refined after results on those cases had been seen, though nothing was fitted to them."}, "values": {"host_band_gap_eV": 0.47, "stable_charges": [0, -1], "further_charges_may_be_stable": true, "transition_levels": [{"charges": "0/-1", "above_valence_band_eV": null, "below_conduction_band_eV": null}]}}}, "agreement": "The functionals r²SCAN+rVV10, HSE06 and DD-RSH-CAM agree that this defect can turn negative (an acceptor level), but not on its charges: in r²SCAN+rVV10 and HSE06 it is stable at a charge of 0, −1 and −2; in DD-RSH-CAM at 0 and −1. A level counts here however deep it is, and needn't dope the crystal. Further charges may be stable in each. The one level that can be compared is (−1/−2): r²SCAN+rVV10 and HSE06 put it 68% and 100% of the way up their gaps, and differ by 32% of the gap. Levels that aren't settled in r²SCAN+rVV10, HSE06 and DD-RSH-CAM are left out of this comparison, and may differ more. These results aren't independent: the hybrids start from r²SCAN+rVV10's structures and spins, or from each other's, and try no other charge, and r²SCAN+rVV10 takes HSE06's band edges.", "formation_energy_from_the_elements_in_mid_gap": {"about": "The guest comes from its element at 0 K, and any atom that it replaces returns to its own, so no compound limits their chemical potentials. The Fermi level is in the middle of HSE06's gap, and each method has its own lowest charge there. The elements have r²SCAN's structures and magnetic orders in each method, but for weak moments and moves worth under 0.05 eV, and any change that r²SCAN found in a larger supercell is added in each. Unless it's noted otherwise, the r²SCAN and rev-vdW-DF2 values are VASP's, shifted by our DFT code's difference from it on single points in r²SCAN. The HSE06 value comes from the same code and supercells as its levels, with no dispersion forces. The rev-vdW-DF2 value comes from single points in VASP on r²SCAN's structures and spins, at each charge within 0.5 eV of the lowest in r²SCAN. HSE06's and rev-vdW-DF2's formation energies haven't been checked against measurements. The charge in mid-gap is −1 in r²SCAN+rVV10, 0 in rev-vdW-DF2.", "r²SCAN+rVV10": {"program": "VASP, shifted towards our DFT code", "charge": -1, "energy_eV": 1.08}, "HSE06": {"no_value": "It isn't settled in this method."}, "rev-vdW-DF2": {"program": "VASP, shifted towards our DFT code", "charge": 0, "energy_eV": 1.25}, "agreement": {"on_the_sign": "they agree", "spread_eV": 0.17, "spread_as_percent_of_the_mean_size": 15}}, "explaining_quantities": {"about": "These are for the first supercell, and the charges that came out stable, except those whose energy is only an estimate. Each functional relaxes from the last one's structure, and stops once it's predicted to gain under 8 meV more (16 in r²SCAN, after its first step), so distances may be a few hundredths of an Å off its own minimum, or still the last one's. One k-point can split bonds that should be equal, by as much as 6% for a soft centre in a narrow gap, and so a splitting of that size doesn't show a real distortion. A guest's move off its site may be false too. Orbitals are Kohn–Sham ones at the supercell's one k-point, which misses the band edges, and count from that functional's own valence-band top with no correction for the cell's charge, so they aren't transition levels. The nearest atoms needn't all be bonded.", "host_band_edges_on_r²SCAN+rVV10's_structure_with_the_mean_potentials_aligned": {"r²SCAN+rVV10": {"valence_band_top_eV": 0.0, "conduction_band_bottom_eV": 0.44}, "HSE06": {"valence_band_top_eV": -0.16, "conduction_band_bottom_eV": 0.44}}, "host_static_permittivity_in_r²SCAN_principal_values": [27.1, 157.0, 159.9], "r²SCAN+rVV10": {"moments_and_shares": "within VASP's atomic spheres", "nearest_atoms_of_the_replaced_atom_Å": {"Te": [3.05, 3.06, 3.09, 3.22, 3.22, 3.24]}, "by_charge": {"-1": {"nearest_atoms_Å": {"Te": [2.74, 2.74, 2.75, 2.96, 2.98, 3.09]}, "guest_off_its_site_Å": 0.09, "largest_move_of_a_host_atom_Å": 0.39, "the_cell's_moment_μB": 3, "moment_on_the_guest_μB": 2.35, "highest_filled_orbital": {"eV": -0.23, "percent_on_the_guest": 3}, "lowest_empty_orbital": {"eV": 0.5, "percent_on_the_guest": 82}}, "-2": {"nearest_atoms_Å": {"Te": [2.71, 2.71, 2.71, 2.98, 3.0, 3.09]}, "guest_off_its_site_Å": 0.06, "largest_move_of_a_host_atom_Å": 0.4, "the_cell's_moment_μB": 2, "moment_on_the_guest_μB": 1.85, "highest_filled_orbital": {"eV": 0.15, "percent_on_the_guest": 76}, "lowest_empty_orbital": {"eV": 0.69, "percent_on_the_guest": 2}}}}, "HSE06": {"moments_and_shares": "Hirshfeld's and Voronoi's, in our DFT code", "nearest_atoms_of_the_replaced_atom_Å": {"Te": [3.04, 3.06, 3.08, 3.21, 3.21, 3.23]}, "by_charge": {"-1": {"nearest_atoms_Å": {"Te": [2.77, 2.78, 2.78, 2.99, 2.99, 3.1]}, "guest_off_its_site_Å": 0.09, "largest_move_of_a_host_atom_Å": 0.35, "the_cell's_moment_μB": 3, "moment_on_the_guest_μB": 2.56, "highest_filled_orbital": {"eV": -0.23, "percent_on_the_guest": 1}, "lowest_empty_orbital": {"eV": 0.95, "percent_on_the_guest": 2}}, "-2": {"nearest_atoms_Å": {"Te": [2.74, 2.74, 2.75, 3.07, 3.08, 3.16]}, "guest_off_its_site_Å": 0.04, "largest_move_of_a_host_atom_Å": 0.34, "the_cell's_moment_μB": 2, "moment_on_the_guest_μB": 1.9, "highest_filled_orbital": {"eV": -0.12, "percent_on_the_guest": 22}, "lowest_empty_orbital": {"eV": 0.96, "percent_on_the_guest": 1}}}}, "DD-RSH-CAM": {"moments_and_shares": "Hirshfeld's and Voronoi's, in our DFT code", "nearest_atoms_of_the_replaced_atom_Å": {"Te": [3.05, 3.06, 3.09, 3.22, 3.22, 3.24]}, "by_charge": {"-1": {"is_settled": false, "nearest_atoms_Å": {"Te": [2.84, 2.85, 2.86, 3.04, 3.04, 3.14]}, "guest_off_its_site_Å": 0.08, "largest_move_of_a_host_atom_Å": 0.28, "the_cell's_moment_μB": 3, "moment_on_the_guest_μB": 2.81, "highest_filled_orbital": {"eV": -0.25, "percent_on_the_guest": 1}, "lowest_empty_orbital": {"eV": 0.78, "percent_on_the_guest": 1}}}}}, "structure": {"host": {"relaxed_in": "r²SCAN+rVV10", "relaxed_by": "our DFT code", "cell": {"a": 7.526, "b": 4.339, "c": 10.692, "beta": 103.61}, "sites": [["Bi", "2m", 0.3967, 0, 0.1951], ["Sb", "2n", 0.1013, 0.5, 0.8084], ["Te", "1a", 0, 0, 0], ["Te", "1e", 0.5, 0.5, 0], ["Te", "2m", 0.2064, 0, 0.646], ["Te", "2n", 0.2771, 0.5, 0.3604]], "starting_structure": "an ordered model of a disordered alloy, made by putting other elements into a structure from the Materials Project or the Crystallography Open Database and relaxing it with the learned potential PET-OMat"}, "defect_in_r²SCAN+rVV10": {"supercell_vectors_Å": [[-7.526, 8.678, 0.004], [5.016, 4.339, 10.388], [2.51, 8.678, -10.393]], "the_16_nearest_atoms_from_the_guest_by_charge_Å": {"-1": [["Te", -1.2, -1.92, 1.53], ["Te", 2.3, 0.0, 1.5], ["Te", -1.19, 1.94, 1.54], ["Te", 1.11, -2.02, -1.86], ["Te", 1.14, 2.04, -1.85], ["Te", -2.44, 0.0, -1.89], ["Sb", 3.68, -2.14, 0.05], ["Sb", 3.68, 2.15, 0.04], ["Bi", -0.02, -4.27, 0.08], ["Sb", -3.73, -2.13, 0.03], ["Sb", -3.72, 2.15, 0.02], ["Bi", -0.06, 4.31, 0.07], ["Bi", 2.46, 0.0, -3.97], ["Sb", -1.33, 2.18, -3.94], ["Sb", -1.3, -2.18, -3.96], ["Te", -4.94, 0.0, 1.72]], "-2": [["Te", -1.16, -1.92, 1.51], ["Te", 2.28, -0.01, 1.47], ["Te", -1.17, 1.93, 1.51], ["Te", 1.12, -2.02, -1.89], ["Te", 1.15, 2.03, -1.89], ["Te", -2.42, -0.01, -1.92], ["Sb", 3.67, -2.13, 0.03], ["Sb", 3.68, 2.12, 0.01], ["Sb", -3.68, -2.14, 0.02], ["Sb", -3.69, 2.16, 0.0], ["Bi", -0.01, -4.28, 0.07], ["Bi", -0.08, 4.3, 0.06], ["Bi", 2.46, -0.01, -3.99], ["Sb", -1.33, 2.18, -3.96], ["Sb", -1.29, -2.19, -4.0], ["Te", -4.91, -0.01, 1.69]]}}}, "notes": {"on all the methods": ["Charges from +4 to −2 were calculated, in a supercell of 50 atoms whose images lie 11.5 Å apart. There, at one mean-value k-point, away from Γ, VASP relaxed 88 defect structures with PBEsol, and then, with r²SCAN+rVV10, the best at each charge that the defect held. A relaxation stops, often at its first step in the second functional, once it is predicted to gain under 4 meV more in the first or 8 meV in the second (16 after its first step), and that gain is counted. One that runs out of steps may have up to 50 meV left. The size correction (after Kumagai and Oba) uses a static permittivity of 27 to 160 by axis. Across a direct gap of only 0.47 eV that permittivity may be too large, and so the correction too small. It may also be unconverged. Of the structures in PBEsol, 20 began from random distortions, at charges of 0, −1 and −2. Where PBEsol left other forms near the best there, the lowest few were relaxed in r²SCAN+rVV10 too. That stage found no clearly lower state that is counted.", "An electron that might trap itself beside it wasn't sought.", "Only the nearest neighbours are listed, so longer bonds may be left out.", "Every value leaves out spin–orbit coupling, which in r²SCAN+rVV10 narrows the host's gap by 0.35 eV (78%).", "The host was relaxed with its symmetry kept. On a coarser k-mesh that both codes took, VASP's gap with the supercell's PAW files differs from our DFT code's in HSE06 by −0.069 eV (−11.4%), and in DD-RSH-CAM by −0.055 eV (−11.9%). The conduction-band bottom is set by our DFT code's gap, so depths below it from VASP's cells would change by as much against VASP's own.", "DD-RSH-CAM's share of exact exchange comes from the electronic permittivity in r²SCAN, and wasn't made self-consistent. Fitted to the screening in the random-phase approximation on r²SCAN's bands, its inverse range is 1.17 Å⁻¹.", "Spin–orbit coupling closes the host's gap in r²SCAN, or nearly does, and may invert its bands, so that gap's change may understate how far the edges move.", "The search can still miss a lower structure. In 91 settled defects of a random sample, twelve further random starting structures at each charge that they held lowered the least energy at some Fermi level by over 0.1 eV in 11, in r²SCAN's first supercell. The median of those falls was 0.4 eV (17% of the gap), and the largest 1.9 eV. Counting unstable charges too, 27 of 424 states fell by over 0.1 eV. This record's values include no such further random structures.", "To scale any error here, 0.1 eV is 17% of this crystal's gap in HSE06. The tests and other runs of ours that the methods' notes cite mostly used earlier builds of the programs."], "on r²SCAN+rVV10": ["Aligned by the mean electrostatic potential, HSE06's valence-band top lies 0.16 eV below r²SCAN+rVV10's, and its conduction-band bottom 0.01 eV above r²SCAN+rVV10's, whose gap is 0.44 eV with the supercell's settings. Unless it is said below, a deep level stays put while those edges move, so its depth changes by that edge's shift.", "With r²SCAN+rVV10, VASP also relaxed the states that are stable or nearly so in a larger supercell, of 100 atoms whose images lie 15.1 Å apart, and corrected them likewise. That changed their energies by +0.04 eV at 0, +0.04 eV at −1 and 0.00 eV at −2. In that cell they and the perfect crystal were last relaxed with four k-points in place of one, which by itself changed their energies by up to 0.03 eV. The results include those changes, while the structures and the relaxation that follows a capture are the first cell's. Any other charge takes the change of the nearest one that was repeated. Counting from the valence-band top, the first cell alone gave (0/−1) not settled; (−1/−2) at 0.45 eV.", "The level (0/−1) isn't given: a further hole may well be held like the one before it, but this method can't show how deeply. It isn't known whether the defect can turn positive.", "At a charge of −1, with three unpaired electrons and 86% of the atoms' spin on one Co, it has 6 Te at 2.74 to 3.09 Å, where Bi had 6 Te at 3.06 to 3.23 Å. At a charge of −2, with two unpaired electrons and 90% of the atoms' spin on one Co, it has 6 Te at 2.71 to 3.09 Å, where Bi had 6 Te at 3.06 to 3.23 Å.", "These energies put the crystal 2 meV per atom above its competing phases of other formulas, which is within the functional's error, so it is taken as level with them, which narrows the chemical potentials' range or fixes them.", "At a charge of −2 the defect can capture a hole from the valence-band top, which frees 0.41 eV. The atoms then move, by 1.9 amu^½ Å in mass-weighted distance, and give 0.07 eV to phonons, so the emission peaks at 0.34 eV. Of that relaxation, 0.04 eV is the correction for the cell's size, mostly for the ions' polarisation beyond it. The motion and its forces are only those within the cell. They relax too little within the cell for the phonons' energy to be told from noise, but by a classical estimate the band is 0.14 eV wide at half its height at 300 K. As it came, that energy is 14 meV, for a Huang–Rhys factor of 5.0, which is only for information. The two states' parabolas cross 0.43 eV up, which is the classical barrier to capture without light. Any error in HSE06's gap passes into these energies. This isn't the light of a transition within Co's own d or f shells, which wasn't calculated. With so little relaxation the barrier can't be told from noise either. In our tests of an earlier version of this method in GaN, emission peaks were 0.15 to 0.9 eV too low, or 4 to 26% of its gap.", "Where Co has a partly filled d or f shell, its levels are less sure, since r²SCAN misplaces such a shell. That near the conduction-band bottom, and at so high a charge, (−1/−2) may not lie in the gap at all, given the error of the correction for the cell's size.", "These further numbers aren't settled. By r²SCAN+rVV10's own states, at +4, +3, +2, +1, 0, −1 and −2, (0/−1) lies 0.02 eV inside the valence band.", "These numbers aren't settled, and are only for information. With the Fermi level at the valence-band top, the formation energy came out at 1.27 eV or less at a charge of 0. A bound isn't a run's energy, but that of the next charge with a weakly bound carrier added.", "The chemical potentials rest on energies at 0 K in r²SCAN+rVV10, by our DFT code, of the elements, the host and any competing phases, each relaxed within its symmetry and searched for lower magnetic states in small cells. Those phases were picked from lists of known and predicted crystals by earlier calculations and learned potentials' estimates, so one may have been missed. Unmeasured cells that seem to be only the host with a little of the guest weren't counted.", "The potentials depend on a compound of which our lists have no measured structure. If it isn't really so stable, the defect would usually cost less."], "on HSE06": ["Our DFT code then relaxed the perfect cell and five of the defect's structures in HSE06, on the same lattice but without dispersion forces. The perfect cell's atoms moved by up to 0.05 Å, which gained 0.05 eV, and the defect's structures were given the same moves beforehand. The valence-band top and the gap of 0.63 eV are HSE06's by our DFT code for the crystal's own cell, whose atoms were relaxed likewise, but on a k-mesh and with its symmetry kept. That widened the gap by 0.03 eV.", "At each structure's end our DFT code searched for a lower electronic state, with the net spin free. The atoms were held in that search, so it can miss a state that is lower only once they have moved. At a charge of 0 it found a state 0.06 eV lower, with a net moment of 2.0 μB, which isn't counted, since a carrier is in a band or a wide orbital there, which gains too much by exchange with itself in so small a cell.", "With r²SCAN+rVV10, VASP also relaxed the states that are stable or nearly so in a larger supercell, of 100 atoms whose images lie 15.1 Å apart, and corrected them likewise. That changed their energies by +0.04 eV at 0, +0.04 eV at −1 and 0.00 eV at −2. In that cell they and the perfect crystal were last relaxed with four k-points in place of one, which by itself changed their energies by up to 0.03 eV. HSE06 wasn't run in that cell, and its energies at those charges are given the same changes. Any other charge takes the change of the nearest one that was repeated.", "As the Fermi level rises through the gap, the defect's charge goes from 0 to −1, then −2. (0/−1) isn't settled: at a charge of 0, a further hole may well be held like the one before it, but this method can't show by how much. (−1/−2) lies 0.63 eV above the valence-band top and 0.01 eV below the conduction-band bottom. It isn't known whether the defect can turn positive.", "Counting from the valence-band top, the study from r²SCAN+rVV10's energies, in HSE06's gap of 0.60 eV on r²SCAN's structure, has (0/−1) not settled; (−1/−2) at 0.41 eV.", "At a charge of −1, with three unpaired electrons and 85% of the atoms' spin on one Co, it has 6 Te at 2.77 to 3.10 Å, where Bi had 6 Te at 3.06 to 3.22 Å. At a charge of −2, with two unpaired electrons and 93% of the atoms' spin on one Co, it has 6 Te at 2.74 to 3.16 Å, where Bi had 6 Te at 3.06 to 3.22 Å.", "The defect's own relaxation in HSE06 gained 0.01 eV at 0, 0.02 eV at −1 and 0.05 eV at −2.", "Where Co has a partly filled d or f shell, its levels are less sure, since its starting structures and spins come from semilocal functionals, and a hybrid too can misplace such a shell. That near the conduction-band bottom, and at so high a charge, (−1/−2) may not lie in the gap at all, given the error of the correction for the cell's size.", "These further numbers aren't settled. Another state at a charge of 0 isn't counted, since some of the charge is in a band. If it is counted, then by HSE06's own states, at 0, −1 and −2, (0/−1) lies 0.14 eV inside the valence band. The energy of so spread a hole depends on the cell. At its one k-point, the perfect crystal's highest filled level lies 0.21 eV below the valence-band top, and the hole gains up to 0.08 eV by exchange with itself."], "on DD-RSH-CAM": ["Our DFT code then relaxed the perfect cell and five of the defect's structures in DD-RSH-CAM, on the same lattice but without dispersion forces. The perfect cell's atoms moved by up to 0.02 Å, which gained 0.00 eV, and the defect's structures were given the same moves beforehand. The valence-band top and the gap of 0.47 eV are DD-RSH-CAM's by our DFT code for the crystal's own cell, whose atoms were relaxed likewise, but on a k-mesh and with its symmetry kept. That widened the gap by 0.01 eV. DD-RSH-CAM's share of exact exchange falls from 100% at short range to 3% at long range, which is the inverse of the crystal's electronic permittivity, and is half way between at 0.4 Å.", "At each structure's end our DFT code searched for a lower electronic state, with the net spin free. The atoms were held in that search, so it can miss a state that is lower only once they have moved. At a charge of 0 it found a state 2.16 eV lower, with a net moment of 2.0 μB, which isn't counted, since a carrier is in a band or a wide orbital there, which gains too much by exchange with itself in so small a cell. At a charge of −2 it found a state 0.70 eV lower, with a net moment of 2.0 μB, which isn't counted, since a carrier is in a band or a wide orbital there, which gains too much by exchange with itself in so small a cell.", "With r²SCAN+rVV10, VASP also relaxed the states that are stable or nearly so in a larger supercell, of 100 atoms whose images lie 15.1 Å apart, and corrected them likewise. That changed their energies by +0.04 eV at 0, +0.04 eV at −1 and 0.00 eV at −2. In that cell they and the perfect crystal were last relaxed with four k-points in place of one, which by itself changed their energies by up to 0.03 eV. DD-RSH-CAM wasn't run in that cell, and its energies at those charges are given the same changes. Any other charge takes the change of the nearest one that was repeated.", "As the Fermi level rises through the gap, the defect's charge goes from 0 to −1. (0/−1) isn't settled: at a charge of 0, a further hole may well be held like the one before it, but this method can't show by how much. It isn't known whether the defect can turn positive.", "Counting from the valence-band top, the study from r²SCAN+rVV10's energies, in HSE06's gap of 0.6 eV, has (0/−1) not settled; (−1/−2) at 0.41 eV. That puts (−1/−2) 0.19 eV below HSE06's conduction-band bottom.", "At a charge of −1, with three unpaired electrons and 94% of the atoms' spin on one Co, it has 6 Te at 2.84 to 3.14 Å, where Bi had 6 Te at 3.06 to 3.23 Å.", "The defect's own relaxation in DD-RSH-CAM gained 0.04 eV at 0, 0.09 eV at −1 and 0.10 eV at −2.", "Where Co has a partly filled d or f shell, its levels are less sure, since its starting structures and spins come from semilocal functionals, and a hybrid too can misplace such a shell.", "These further numbers aren't settled. Another state at a charge of 0 isn't counted, since some of the charge is in a band. If it is counted, then by DD-RSH-CAM's own states, at 0, −1 and −2, (0/−1) lies 0.17 eV inside the valence band. The energy of so spread a hole depends on the cell. At its one k-point, the perfect crystal's highest filled level lies 0.23 eV below the valence-band top, and the hole gains up to 0.06 eV by exchange with itself."]}, "run_times": ["HSE06 single point, with a search for lower states, in our DFT code (50 atoms): 541 s on 8 vCPUs (Intel Xeon).", "HSE06 relaxation, with a search for lower states, in our DFT code, 6 runs (50 atoms): 288 to 3,717 s each on 8 vCPUs (AMD EPYC).", "HSE06 band edges of the host in our DFT code, 2 runs (10 atoms): 20 to 28 s each on 16 vCPUs (AMD EPYC).", "HSE06 relaxation of the host's own cell in our DFT code (10 atoms): 47 s on 8 vCPUs (AMD EPYC).", "DD-RSH-CAM single point, with a search for lower states, in our DFT code (50 atoms): 763 s on 8 vCPUs (Intel Xeon).", "DD-RSH-CAM relaxation, with a search for lower states, in our DFT code, 6 runs (50 atoms): 314 to 15,700 s each on 8 vCPUs (AMD EPYC, Intel Xeon).", "DD-RSH-CAM band edges of the host in our DFT code, 2 runs (10 atoms): 23 to 28 s each on 16 vCPUs (AMD EPYC).", "DD-RSH-CAM relaxation of the host's own cell in our DFT code (10 atoms): 58 s on 8 vCPUs (AMD EPYC).", "HSE06 single point of a reference in our DFT code, 2 runs (2 atoms): 22 to 239 s each on 8 vCPUs (AMD EPYC).", "r²SCAN+rVV10 single point, with a search for lower states, in our DFT code, 3 runs (50 atoms): 142 to 725 s each on 8 vCPUs (Intel Xeon).", "r²SCAN+rVV10 single point of a reference in our DFT code, 2 runs (2 atoms): 4 to 22 s each on 8 vCPUs (AMD EPYC)."]}